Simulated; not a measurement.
{"series": "Exchange of Br in MBr3 with H2O, in the gas", "what_changes": "the central atom, M", "about": "These values are gathered from the members' own records, and the series may have further members that aren't given here. A pair of members is compared in the methods that have both. The methods disagree on it if two put it in opposite orders, each by more than any stated margin, and it's otherwise too close to tell if one is within that margin. Signs are counted likewise. A percentage is null where the mean size is within the margin. Agreement between methods doesn't show that they're right.", "quantities": [{"quantity": "the reaction's enthalpy at 298 K, in kJ/mol", "methods_and_checks": ["Single points, in Gaussian bases, on PBE0-D3(BJ) structures, with shared vibrational and spin–orbit terms. CCSD(T) is in a triple-zeta basis, with MP2's correction to quadruple zeta. A member may never have been made. The check that follows covers only the members that are marked as within it. On 30 measured exchange enthalpies (nearly all the mean, per ligand, of replacing all of a centre's halides, methyls or hydrides with HF or water), ωB97M-V is off by a mean of 5 kJ/mol (11%), and passes the marks that were set beforehand."], "members": [{"member": "ScBr3", "ωB97M-V": 20.5, "PBE0-D3(BJ)": 30.1, "r²SCAN-D4": 27.4, "ωB97M(2)": 25.2, "CCSD(T)": 22.9}, {"member": "YBr3", "ωB97M-V": 34.0, "PBE0-D3(BJ)": 42.4, "r²SCAN-D4": 38.5, "ωB97M(2)": 38.1, "CCSD(T)": 38.6}, {"member": "LaBr3", "ωB97M-V": 38.5, "PBE0-D3(BJ)": 47.3, "r²SCAN-D4": 43.4, "ωB97M(2)": 44.1, "CCSD(T)": 44.7}, {"member": "BBr3", "note": "It's within the check.", "ωB97M-V": -70.8, "PBE0-D3(BJ)": -63.2, "r²SCAN-D4": -67.9, "ωB97M(2)": -66.4, "CCSD(T)": -65.0}, {"member": "AlBr3", "ωB97M-V": 14.7, "PBE0-D3(BJ)": 22.7, "r²SCAN-D4": 14.5, "ωB97M(2)": 17.1, "CCSD(T)": 14.7}, {"member": "GaBr3", "ωB97M-V": 61.0, "PBE0-D3(BJ)": 67.0, "r²SCAN-D4": 59.3, "ωB97M(2)": 60.6, "CCSD(T)": 60.1}, {"member": "InBr3", "ωB97M-V": 97.9, "PBE0-D3(BJ)": 103.8, "r²SCAN-D4": 95.6, "ωB97M(2)": 97.8, "CCSD(T)": 97.8}, {"member": "PBr3", "ωB97M-V": -19.7, "PBE0-D3(BJ)": -8.1, "r²SCAN-D4": -13.2, "ωB97M(2)": -16.2, "CCSD(T)": -15.0}, {"member": "AsBr3", "ωB97M-V": 26.1, "PBE0-D3(BJ)": 37.0, "r²SCAN-D4": 30.6, "ωB97M(2)": 27.2, "CCSD(T)": 30.5}, {"member": "SbBr3", "ωB97M-V": 48.4, "PBE0-D3(BJ)": 59.1, "r²SCAN-D4": 50.7, "ωB97M(2)": 49.5, "CCSD(T)": 51.5}, {"member": "BiBr3", "ωB97M-V": 75.7, "PBE0-D3(BJ)": 85.7, "r²SCAN-D4": 76.9, "ωB97M(2)": 76.0, "CCSD(T)": 78.1}], "agreement": {"margin": 4.0, "all methods": {"on_each_member's_sign": {"agree": 11, "disagree": 0}, "on_each_pair's_order": {"agree": 54, "disagree": 0, "too_close_to_tell": 1}}, "PBE0-D3(BJ) against ωB97M-V": {"on_each_member's_sign": {"agree": 11, "disagree": 0}, "on_each_pair's_order": {"agree": 55, "disagree": 0}, "mean_difference": 8.86, "mean_absolute_difference_as_percent_of_the_mean_size": 19.2, "mean_absolute_difference_in_changes_between_members_as_percent_of_their_mean_size": 4.4}, "r²SCAN-D4 against ωB97M-V": {"on_each_member's_sign": {"agree": 11, "disagree": 0}, "on_each_pair's_order": {"agree": 54, "disagree": 0, "too_close_to_tell": 1}, "mean_difference": 2.68, "mean_absolute_difference_as_percent_of_the_mean_size": 7.5, "mean_absolute_difference_in_changes_between_members_as_percent_of_their_mean_size": 7.2}, "ωB97M(2) against ωB97M-V": {"on_each_member's_sign": {"agree": 11, "disagree": 0}, "on_each_pair's_order": {"agree": 54, "disagree": 0, "too_close_to_tell": 1}, "mean_difference": 2.43, "mean_absolute_difference_as_percent_of_the_mean_size": 5.5, "mean_absolute_difference_in_changes_between_members_as_percent_of_their_mean_size": 4.9}, "CCSD(T) against ωB97M-V": {"on_each_member's_sign": {"agree": 11, "disagree": 0}, "on_each_pair's_order": {"agree": 55, "disagree": 0}, "mean_difference": 2.96, "mean_absolute_difference_as_percent_of_the_mean_size": 6.8, "mean_absolute_difference_in_changes_between_members_as_percent_of_their_mean_size": 5.6}}}, {"quantity": "the saddle point's enthalpy over the separate reactants at 298 K, in kJ/mol", "methods_and_checks": ["Single points, in Gaussian bases, on PBE0-D3(BJ) structures, with shared vibrational and spin–orbit terms. CCSD(T) is in a triple-zeta basis, with MP2's correction to quadruple zeta. A member may never have been made. The check that follows covers only the members that are marked as within it. A check on 9 measured activation energies (of β-hydride elimination from alkyls of B, Al and Ga, and of the decay of SiH4, Si2H6 and GeH4) missed its marks, as only 5 gave a saddle in PBE0. With ωB97M-V added for such saddles, 9 of the same cases give one, and ωB97M-V is off by a mean of 10 kJ/mol (6.3%), and most on Si2H6, whose saddle lies under its products. Its changes between like molecules are 83% off, and too few are clear for a verdict. Any complex of the two reactants isn't calculated here. Where a Lewis acid meets a base such as NH3 or H2O, the barrier from their complex can be higher by 100 kJ/mol or more."], "members": [{"member": "ScBr3", "note": "The saddle lies below the separate reactants, which first bind to each other. In enthalpy the saddle lies below the separate products, so parting those takes more than this barrier.", "ωB97M-V": -26.6, "PBE0-D3(BJ)": -19.6, "r²SCAN-D4": -24.7, "ωB97M(2)": -25.7, "CCSD(T)": -32.0}, {"member": "BBr3", "ωB97M-V": 27.3, "PBE0-D3(BJ)": 18.8, "r²SCAN-D4": 13.5, "ωB97M(2)": 33.2, "CCSD(T)": 34.5}, {"member": "AlBr3", "note": "The saddle lies below the separate reactants, which first bind to each other. In enthalpy the saddle lies below the separate products, so parting those takes more than this barrier.", "ωB97M-V": -13.5, "PBE0-D3(BJ)": -10.5, "r²SCAN-D4": -17.1, "ωB97M(2)": -8.7, "CCSD(T)": -11.5}, {"member": "GaBr3", "note": "PBE0-D3(BJ) gave no saddle here that could be followed down to both sides, so for this barrier the structures and vibrations of the saddle and the reactants are ωB97M-V's. In enthalpy the saddle lies below the separate products, so parting those takes more than this barrier.", "ωB97M-V": 40.3, "PBE0-D3(BJ)": 37.4, "r²SCAN-D4": 27.4, "ωB97M(2)": 40.9, "CCSD(T)": 40.4}, {"member": "PBr3", "ωB97M-V": 174.9, "PBE0-D3(BJ)": 167.8, "r²SCAN-D4": 153.9, "ωB97M(2)": 179.6, "CCSD(T)": 183.0}, {"member": "AsBr3", "ωB97M-V": 60.6, "PBE0-D3(BJ)": 55.1, "r²SCAN-D4": 46.9, "ωB97M(2)": 62.9, "CCSD(T)": 67.2}, {"member": "SbBr3", "note": "In enthalpy the saddle lies below the separate products, so parting those takes more than this barrier.", "ωB97M-V": 47.8, "PBE0-D3(BJ)": 44.3, "r²SCAN-D4": 34.6, "ωB97M(2)": 49.2, "CCSD(T)": 51.0}, {"member": "BiBr3", "note": "PBE0-D3(BJ) gave no saddle here that could be followed down to both sides, so for this barrier the structures and vibrations of the saddle and the reactants are ωB97M-V's. In enthalpy the saddle lies below the separate products, so parting those takes more than this barrier.", "ωB97M-V": 54.6, "PBE0-D3(BJ)": 52.1, "r²SCAN-D4": 41.4, "ωB97M(2)": 55.0, "CCSD(T)": 56.7}], "agreement": {"margin": 4.0, "all methods": {"on_each_member's_sign": {"agree": 8, "disagree": 0}, "on_each_pair's_order": {"agree": 27, "disagree": 0, "too_close_to_tell": 1}}, "PBE0-D3(BJ) against ωB97M-V": {"on_each_member's_sign": {"agree": 8, "disagree": 0}, "on_each_pair's_order": {"agree": 27, "disagree": 0, "too_close_to_tell": 1}, "mean_difference": -2.5, "mean_absolute_difference_as_percent_of_the_mean_size": 9.0, "mean_absolute_difference_in_changes_between_members_as_percent_of_their_mean_size": 9.0}, "r²SCAN-D4 against ωB97M-V": {"on_each_member's_sign": {"agree": 8, "disagree": 0}, "on_each_pair's_order": {"agree": 28, "disagree": 0}, "mean_difference": -11.2, "mean_absolute_difference_as_percent_of_the_mean_size": 20.9, "mean_absolute_difference_in_changes_between_members_as_percent_of_their_mean_size": 11.4}, "ωB97M(2) against ωB97M-V": {"on_each_member's_sign": {"agree": 8, "disagree": 0}, "on_each_pair's_order": {"agree": 28, "disagree": 0}, "mean_difference": 2.62, "mean_absolute_difference_as_percent_of_the_mean_size": 4.7, "mean_absolute_difference_in_changes_between_members_as_percent_of_their_mean_size": 3.8}, "CCSD(T) against ωB97M-V": {"on_each_member's_sign": {"agree": 8, "disagree": 0}, "on_each_pair's_order": {"agree": 28, "disagree": 0}, "mean_difference": 2.99, "mean_absolute_difference_as_percent_of_the_mean_size": 7.8, "mean_absolute_difference_in_changes_between_members_as_percent_of_their_mean_size": 7.7}}}]}